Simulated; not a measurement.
{"formula": "Ag2TeS", "space_group": "Cmc2_1", "property": "phonon spectrum", "method": {"name": "harmonic phonons by finite displacements in r²SCAN+rVV10", "program": "The DFT code for the forces and phonopy 4.13 for the interpolation, with our own scripts for the force constants and sums", "known_error": "In our tests on crystals that r²SCAN makes metals without moments, the entropy at 298 K was typically 2% from the measured one and at worst 13% too low (13 crystals), the highest optical frequency at Γ, without any longitudinal shift, typically 4% and at worst 14% (14), and the zone's boundary wasn't tested."}, "notes": ["The force constants are from frozen waves at 6 distinct wavevectors, on a superlattice that is at least 9 Å across. The softest waves were calculated again with more k-points.", "The electrons are smeared by 0.15 eV, which weakens any anomaly that comes from the Fermi surface.", "The sums over the modes are given whether or not the crystal survives to each temperature, and leave out anharmonicity, thermal expansion and the electrons' part.", "The k-points can move a metal's low modes far: in our tests a denser mesh raised one by half in one metal, and made a large imaginary one real in another.", "An instability that the Fermi surface causes between the calculated wavevectors could be missed, as could a weak one to a uniform strain.", "The Debye temperature is that of a Debye spectrum with the same mean frequency, and can lie far from the usual one, which rests on the sound waves.", "A negative frequency is an imaginary one.", "Wavevectors q are in the reciprocal axes of the conventional cell. After ≡ comes the shortest equivalent one.", "The values leave out spin–orbit coupling.", "The remaining notes are on the crystal's structure and ground state.", "r²SCAN+rVV10 puts Cu's and Ag's filled d levels too high, so such a compound's gap is typically 0.6 to 1.1 eV too narrow, and can close."], "caution": "Some of these results are doubtful; see the notes after them.", "structure": {"cell": {"a": 4.52, "b": 10.403, "c": 8.247}, "sites": [["Ag", "4a", 0, 0.1122, 0], ["Ag", "4a", 0, 0.2784, 0.3127], ["Te", "4a", 0, 0.4803, 0.0885], ["S", "4a", 0, 0.3271, 0.8487]], "relaxed_in": "r²SCAN+rVV10", "starting_structure": "a calculated one from the Alexandria database"}, "values": {"has_imaginary_modes": false, "highest_frequency_cm-1": 284, "optical_frequencies_at_gamma_cm-1": [21, 47, 47, 55, 56, 60, 61, 72, 88, 93, 108, 134, 138, 140, 141, 201, 215, 215, 231, 266, 276], "frequencies_at_zone_boundary_cm-1": {"q = (0, 0, 1/2)": [13, 13, 36, 36, 47, 47, 59, 59, 61, 61, 77, 77, 98, 98, 138, 138, 140, 140, 213, 213, 223, 223, 275, 275], "q = (1/2, 1/2, 0)": [18, 34, 37, 44, 46, 54, 55, 64, 65, 72, 98, 100, 106, 119, 143, 150, 150, 155, 196, 224, 236, 250, 274, 284], "q = (1, 0, 0) ≡ (0, 1, 0)": [31, 34, 35, 37, 38, 48, 49, 52, 56, 68, 73, 91, 93, 100, 132, 139, 145, 146, 190, 213, 213, 230, 274, 276], "q = (1, 0, 1/2) ≡ (0, 1, 1/2)": [34, 34, 40, 40, 45, 45, 52, 52, 60, 60, 75, 75, 101, 101, 139, 139, 142, 142, 210, 210, 222, 222, 276, 276], "q = (1/2, 1/2, 1/2)": [34, 34, 45, 45, 52, 52, 54, 54, 68, 68, 99, 99, 110, 110, 148, 148, 151, 151, 212, 212, 243, 243, 282, 282]}, "dispersion_cm-1": {"(ζ, 0, 0)": {"ζ = 0": [0, 0, 0, 21, 47, 47, 55, 56, 60, 61, 72, 88, 93, 108, 134, 138, 140, 141, 201, 215, 215, 231, 266, 276], "ζ = 1/4*": [4, 24, 40, 44, 46, 48, 60, 62, 63, 74, 80, 92, 97, 111, 137, 145, 145, 148, 200, 217, 226, 240, 269, 280], "ζ = 1/2*": [20, 35, 43, 44, 48, 51, 55, 60, 64, 73, 98, 100, 105, 118, 144, 149, 149, 157, 196, 223, 235, 250, 274, 284], "ζ = 3/4*": [28, 35, 39, 48, 49, 50, 53, 65, 70, 70, 84, 92, 100, 106, 135, 141, 149, 154, 192, 215, 227, 238, 275, 280], "ζ = 1": [31, 34, 35, 37, 38, 48, 49, 52, 56, 68, 73, 91, 93, 100, 132, 139, 145, 146, 190, 213, 213, 230, 274, 276]}, "(0, ζ, 0)": {"ζ = 0": [0, 0, 0, 21, 47, 47, 55, 56, 60, 61, 72, 88, 93, 108, 134, 138, 140, 141, 201, 215, 215, 231, 266, 276], "ζ = 1/4*": [-9, 15, 25, 27, 45, 50, 52, 52, 61, 62, 71, 84, 95, 111, 134, 138, 141, 141, 198, 214, 215, 230, 267, 277], "ζ = 1/2*": [9, 28, 32, 43, 45, 46, 48, 54, 60, 62, 65, 80, 97, 113, 133, 138, 142, 143, 193, 213, 215, 230, 270, 278], "ζ = 3/4*": [24, 33, 35, 38, 41, 47, 50, 55, 58, 66, 69, 82, 96, 107, 132, 139, 144, 145, 191, 213, 214, 229, 272, 277], "ζ = 1": [31, 34, 35, 37, 38, 48, 49, 52, 56, 68, 73, 91, 93, 100, 132, 139, 145, 146, 190, 213, 213, 230, 274, 276]}, "(0, 0, ζ)": {"ζ = 0": [0, 0, 0, 21, 47, 47, 55, 56, 60, 61, 72, 88, 93, 108, 134, 138, 140, 141, 201, 215, 215, 231, 266, 276], "ζ = 1/8*": [3, 11, 15, 21, 47, 48, 55, 56, 60, 61, 72, 89, 92, 107, 135, 138, 140, 141, 202, 215, 215, 230, 268, 276], "ζ = 1/4*": [6, 19, 21, 28, 47, 50, 54, 57, 60, 61, 72, 89, 92, 104, 137, 138, 139, 141, 206, 214, 217, 229, 271, 276], "ζ = 3/8*": [10, 16, 30, 35, 47, 50, 57, 58, 60, 62, 73, 84, 95, 100, 138, 138, 139, 141, 210, 214, 220, 226, 273, 275], "ζ = 1/2": [13, 13, 36, 36, 47, 47, 59, 59, 61, 61, 77, 77, 98, 98, 138, 138, 140, 140, 213, 213, 223, 223, 275, 275]}}, "density_of_states": {"bin_width_cm-1": 20, "percent_of_modes": [1, 10, 20, 12, 9, 6, 4, 12, 0, 2, 7, 6, 2, 6, 2]}, "mean_frequency_cm-1": 120, "mean_frequency_by_element_cm-1": {"Ag": 78, "Te": 105, "S": 219}, "debye_temperature_of_the_mean_frequency_K": 230, "widest_gap_cm-1": 33, "branch_groups": [{"branches": 14, "range_cm-1": [0, 119], "kinetic_energy_percent": {"Ag": 72, "Te": 23}}, {"branches": 4, "range_cm-1": [132, 157], "kinetic_energy_percent": {"Te": 63, "Ag": 35}}, {"branches": 4, "range_cm-1": [190, 250], "kinetic_energy_percent": {"S": 86, "Ag": 11}}, {"branches": 2, "range_cm-1": [266, 284], "kinetic_energy_percent": {"S": 91}}], "zero_point_energy_meV_per_atom": 22.3, "vibrational_free_energy_meV_per_atom": {"50 K": 20, "100 K": 12, "200 K": -18, "298 K": -59, "600 K": -230, "1000 K": -516}, "vibrational_entropy_J_per_K_mol_atoms": {"50 K": 10.0, "100 K": 21.0, "200 K": 35.7, "298 K": 45.1, "600 K": 62.2, "1000 K": 74.8}, "isochoric_heat_capacity_J_per_K_mol_atoms": {"50 K": 12.6, "100 K": 19.0, "200 K": 23.0, "298 K": 24.0, "600 K": 24.7, "1000 K": 24.9}, "isochoric_specific_heat_at_298_K_J_per_g_K": 0.256, "mean_on_site_force_constant_N_per_m": {"Ag": 52, "Te": 106, "S": 99}, "rms_displacement_along_one_axis_at_298_K_Å": null, "rms_displacement_along_one_axis_at_0_K_Å": null, "rms_displacement_by_axis_at_298_K_Å": null}, "ground_state": {"method": "r²SCAN+rVV10", "program": "dft", "energy_above_hull_meV_per_atom": 70, "magnetic_order": "none"}, "notes_on_the_results": {"notes": ["No mode is imaginary at the wavevectors that were calculated. Between them the interpolation dips to 8i cm⁻¹ in a few modes, which is probably its own error. Calculated directly at q = (0, 1/3, 0), where it gave 8i, the lowest mode is 11 cm⁻¹.", "The zone's boundary is listed only where a wave doubles the cell. The softest mode there has 61% of its kinetic energy on Ag, 28% on Te and 11% on S, and moves the atoms mostly along a.", "The displacements are unsettled and may be far off, and the sums at 50 to 200 K are less sure than the rest, since they rest on the longest waves, which the interpolation makes too soft.", "The dispersion's lines are in the reciprocal axes of the conventional cell, and run from Γ up to the wave that doubles the primitive cell. A point with * is interpolated, which is least sure for the lowest branches, and can make a real mode imaginary. On a superlattice under 10 Å across, a low mode with * can be off by half or more, as one was in our test of HfVGe. Here the interpolation may well make the lowest modes too soft."]}, "run_times": {"this_property": ["r²SCAN+rVV10 single point, 94 runs: from 17 s (8 atoms, 512 k-points) to 5.3 min (48 atoms, 72 k-points) on 16 vCPUs, summing to 1.8 h.", "r²SCAN+rVV10 single point (8 atoms, 432 k-points): 47 s on 4 vCPUs (AMD EPYC).", "phonopy, phonon spectrum and thermal properties from given force constants (8 atoms): 1 s on 4 vCPUs (AMD EPYC).", "phonopy, phonon density of states from given force constants (8 atoms): 1 s on 4 vCPUs (AMD EPYC).", "phonopy, phonon dispersion from given force constants (8 atoms): 1 s on 4 vCPUs (AMD EPYC).", "Together these used 29 vCPU-hours."]}}